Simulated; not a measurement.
{"formula": "ScZr2Ir4Zn", "space_group": "R-3m", "property": "Mössbauer parameters", "of": {"nucleus": "193Ir"}, "method": {"name": "r²SCAN", "program": "dft", "known_error": "These runs use the DFT code's usual PAW data, as the ground state did."}, "notes": ["The hyperfine field rests on the calculated magnetic order, leaves out its orbital and dipolar parts, which can be as large, and isn't given as a value. It has hardly been tested at this nucleus, and may be several times off.", "Spin–orbit coupling is left out, which can move the gradients at and beside Ir. In our tests it moved some heavy elements' by next to nothing, and Bi's in Bi₂Se₃ by over half.", "The gradients are those of the magnetic state, whose order, uneven filling of the orbitals or slight distortion can give a site a gradient or an asymmetry that the structure's symmetry forbids."], "caution": "The crystal's structure or ground state is in some doubt; see the notes after the results.", "structure": {"cell": {"a": 4.536, "c": 22.272}, "sites": [["Sc", "3a", 0, 0, 0], ["Zr", "6c", 0, 0, 0.2456], ["Ir", "6c", 0, 0, 0.123], ["Ir", "6c", 0, 0, 0.3739], ["Zn", "3b", 0, 0, 0.5]], "relaxed_in": "r²SCAN", "starting_structure": "a calculated one from the Alexandria database"}, "values": {"sites": {"Ir1": {"isomer_shift_mm_per_s": 0.68, "quadrupole_splitting_mm_per_s": 0.98, "Vzz_1e21_V_per_m2": 6.36, "asymmetry": 0, "Vzz_axis": "along c (along its bonds to Sc and Zr)", "contact_hyperfine_field_T": null}, "Ir2": {"isomer_shift_mm_per_s": 0.89, "quadrupole_splitting_mm_per_s": -0.61, "Vzz_1e21_V_per_m2": -3.98, "asymmetry": 0, "Vzz_axis": "along c (along its bonds to Zn and Zr)", "contact_hyperfine_field_T": null}}, "mean_isomer_shift_mm_per_s": 0.79}, "ground_state": {"method": "r²SCAN", "program": "dft", "energy_above_hull_meV_per_atom": 49, "magnetic_order": "ferromagnetic"}, "notes_on_the_results": {"notes": ["The parameters are for atoms at rest. Velocities are for the γ ray of 73 keV. The splitting has the sign of eQVzz, for the ground level's tabulated quadrupole moment Q of +751 mb (Stone, IAEA, INDC(NDS)-0833, 2021). A site's number counts its element's sites in the structure's order.", "At Ir1 the calculation gives a contact hyperfine field of +87.6 T, counted as positive along the crystal's net spin moment.", "At Ir2 the calculation gives a contact hyperfine field of +75.2 T, counted as positive along the crystal's net spin moment.", "By Löwdin's projections in the DFT code, Ir1's d orbitals hold 8.14 electrons, and dxy + dx²−y² − (dxz + dyz)/2 − dz² is +0.04, with z along the axis of Vzz; Ir2's d orbitals hold 8.08 electrons, and dxy + dx²−y² − (dxz + dyz)/2 − dz² is −0.03, with z along the axis of Vzz. These counts move charge from anions to cations, so they compare only between sites with like neighbours, and to about 0.03 electron. A positive imbalance makes Vzz more positive, but uneven p orbitals, which aren't counted, often outweigh it.", "The isomer shift is against Ir metal, from the density at the nucleus by a straight line that is fitted to the measured shifts of 7 sites. So few sites make the known error itself unsure, and five of them are complex ions, which we calculated in salts of our own choice.", "The remaining notes are on the crystal's structure and ground state.", "DFT often gives a metal weak moments that the real one lacks, so this one's may not be real.", "Spin–orbit coupling takes the ground state's density of states at the Fermi level from 0.44 to 0.54 per eV per atom."]}, "run_times": {"this_property": ["r²SCAN single point with electric field gradients (8 atoms, 2,916 k-points, spin-polarised): 91 s on 16 vCPUs (Intel Xeon).", "r²SCAN single point with electric field gradients on a coarser k-mesh as a check (8 atoms, 1,372 k-points, spin-polarised): 1.9 min on 4 vCPUs (Intel Xeon).", "r²SCAN single point (8 atoms, 864 k-points, spin-polarised): 30 s on 16 vCPUs (AMD EPYC).", "Together these used 40 vCPU-minutes."]}}